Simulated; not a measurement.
{"formula": "Bi2PdZrO6", "space_group": "C2", "property": "point defect", "of": {"defect": "Pd vacancy"}, "method": {"name": "r²SCAN supercell at one k-point, searched from several starting structures in PBEsol, corrected for its size, and set against HSE06's band edges", "program": "VASP 6.6.1, with our DFT code for the band edges and the permittivity, and pydefect 0.10.1 for the correction"}, "notes": ["Charges from +2 to −2 were calculated, in a supercell of 60 atoms whose images lie 10.0 Å apart. There, at one mean-value k-point, away from Γ, VASP relaxed 27 defect structures with PBEsol, and then, with r²SCAN, the best at each charge that the defect held. A relaxation stops, often at its first step in the second functional, once it is predicted to gain under 4 meV more in the first or 8 meV in the second, and that gain is counted. One that runs out of steps may have up to 50 meV left. The size correction (after Kumagai and Oba) uses a static permittivity of 28 to 106 by axis.", "The band edges are HSE06's, by our DFT code, 2.6 eV apart. Aligned by the mean electrostatic potential, HSE06's valence-band top lies 0.71 eV below r²SCAN's, and its conduction-band bottom 0.50 eV above r²SCAN's, whose gap is 1.41 eV with the supercell's settings. These values leave out spin–orbit coupling, which narrows the ground state's gap by 0.09 eV. Unless it is said below, a deep level stays put while those edges move, so its depth changes by that edge's shift.", "Only the nearest neighbours are listed, so longer bonds may be left out.", "The remaining notes are on the crystal's structure and ground state.", "In our tests on compounds of Rh, Ir, Pd, Pt or Au with oxygen or a halogen, the gap in r²SCAN was typically 30 to 50% narrower than HSE06's, which may itself be too wide."], "caution": "Some of these results are doubtful; see the notes after them.", "structure": {"cell": {"a": 10.788, "b": 5.558, "c": 5.013, "beta": 109.64}, "sites": [["Bi", "4c", 0.2418, 0, 0.7317], ["Pd", "2a", 0, 0.9525, 0], ["Zr", "2b", 0, 0.4407, 0.5], ["O", "4c", 0.0864, 0.6979, 0.3004], ["O", "4c", 0.0894, 0.1953, 0.3003], ["O", "4c", 0.181, 0.3901, 0.813]], "relaxed_in": "r²SCAN", "starting_structure": "a calculated one from the Alexandria database"}, "values": {"stable_charges": null, "transition_levels": null, "formation_energy_with_fermi_level_at_valence_band_top_eV": null, "formation_energy_with_fermi_level_in_mid_gap_eV": null}, "ground_state": {"method": "r²SCAN", "program": "our DFT code", "energy_above_hull_meV_per_atom": 109, "magnetic_order": "none"}, "notes_on_the_results": {"notes": ["The defect's levels aren't settled, since at a charge of −1 the whole cell rearranged. Started from the same rearrangement, the perfect supercell gains nothing that matters in PBEsol, so the rearrangement is the defect's own, and reaches too far for this cell.", "The study goes on without counting those runs of the defect, so none of the numbers below is settled. That leaves no calculated state at a charge of −1, though one there may be stable. It may lie far lower, so any formation energy below may be far too high, and any charge beyond those that were calculated is a guess. As the Fermi level rises through the gap, the defect's charge goes from +1 to −2. (+1/−2) isn't settled: at a charge of −1, a state that holds its hole may be missing. Whatever that state's energy, the charges 0 and −2 cross 0.14 eV above the valence-band top and 2.48 eV below the conduction-band bottom. The charge of +1 may not be stable at all, since the state at a charge of −1 may lie lower.", "At a charge of −2, its 4 nearest O (at first 2.01 to 2.05 Å away) move about 0.25 Å outwards. At a charge of +1, with one unpaired electron and 89% of the atoms' spin on two O, one O atom nearby moves 1.6 Å towards the site, and then has 1 O at 1.35 Å.", "Formation energy, not settled: 0.95 eV with the Fermi level in mid-gap (2.34 eV at the valence-band top and −1.66 eV at the conduction-band bottom), under the conditions of growth that favour the defect most, with a chemical potential, counted from the element at 0 K, of −0.18 eV for Pd, in equilibrium with O₂ gas at 1000 K and 1 bar, solid Bi₂PdO₄ from the Materials Project and solid Bi₂O₃ from the Materials Project. Under the conditions that favour it least, it costs 0.18 eV more. Where the energy is below zero, the defect would form until it had moved the Fermi level. These energies put the crystal 109 meV per atom above its competing phases of other formulas, so it is taken as level with them, which narrows the chemical potentials' range or fixes them.", "At a charge of +2, 0, −1 and −2 at least one starting structure didn't settle, or rearranged the whole cell, and is left out. At a charge of 0 or above, the vacancy's holes can bond the anions around it in many ways. So further starting structures brought those anions together, or moved one towards the empty site. The most promising new structures, if any, were also relaxed in r²SCAN, and count where it finds them clearly lower. A still lower one isn't ruled out. Not every starting structure settled in the search for a distortion that traps a hole at a charge of −2, so a lower state at a charge of −1 may have been missed.", "These further numbers aren't settled. A state at a charge of −1 isn't counted, since the whole cell rearranged. If it is counted, then by r²SCAN's own states, at +2, +1, 0, −1 and −2, (−1/−2) lies 1.14 eV inside the valence band, (+1/−2) lies 0.41 eV above the valence-band top and the uncounted state at a charge of −1 misses being stable by 1.55 eV. At a charge of −1 the search for a trapped hole found one that is bound by 0.40 eV, but without the hole that structure relaxes in PBEsol to 0.35 eV below the counted one at −2. The distortion that traps the hole costs 0.06 eV, so that its light would peak at 2.16 eV."], "on_the_method": {"known_error": "This sort of defect wasn't checked systematically, but donors' levels deeper than 0.1 eV were 0.4 eV from measured ones on average, and anion vacancies' 0.6 eV; formation energies were 0.5 eV off for Schottky and Frenkel pairs, nearly all in halides, and a like calculation of neutral oxygen vacancies was 0.8 eV off."}}, "run_times": {"this_property": ["Our DFT code, r²SCAN single point (10 atoms, 72 k-points): 8 s on 4 vCPUs (Intel Xeon).", "Our DFT code, HSE06 single point with band energies (10 atoms, 135 k-points, bands at 6 k-points): 1.9 min on 16 vCPUs (AMD EPYC).", "Our DFT code, r²SCAN single point with band energies (10 atoms, 135 k-points, bands at 4 k-points): 17 s on 4 vCPUs (Intel Xeon).", "Our DFT code, r²SCAN DFPT Γ-point phonons, permittivity and Born charges with their ground state (10 atoms, 120 k-points, further k-points of its own for the field's response): 79 s on 16 vCPUs (AMD EPYC).", "Our DFT code, r²SCAN DFPT Γ-point phonons with their ground state (10 atoms, 480 k-points): 2.1 min on 16 vCPUs (Intel Xeon).", "pydefect, finite-size charge corrections, 29 runs: 2 to 5 s each on 4 vCPUs, summing to 87 s.", "Its runs, timed or not, include those on the perfect crystal, and any on an element, but not those behind its hull of competing phases."]}}